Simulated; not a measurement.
{"formula": "FeBO3", "space_group": "R-3c", "property": "the optical frequencies, with the atoms that move in each", "method": {"name": "lattice dynamics at Γ, starting from the crystal as relaxed in vdW-DF2", "program": "VASP 6.6.1", "run_in": "vdW-DF2", "as_run": ["VASP calculated the vibrations at Γ from displacements in vdW-DF2, for the relaxed crystal, in its magnetic order."], "in_general": "The harmonic frequencies at the zone centre of the primitive cell are calculated in the ground state's own method and magnetic order, for a metal or an insulator. They leave out the longitudinal shift, anharmonicity and the rest of the zone, so they can't show that a crystal is stable. Against 15 or more crystals' measurements, r²SCAN's and HSE06's highest frequency was typically 2 or 3% off, more if soft. Our DFT code gives the force constants, or VASP the forces on displaced atoms, from which our own scripts take them. The scripts impose the crystal's symmetry and the acoustic sum rule, and find the modes."}, "notes": ["VASP calculated the vibrations at Γ from displacements in vdW-DF2, for the relaxed crystal, in its magnetic order."], "values": {"lowest_optical_vibration_at_Γ_in_cm⁻¹": 180, "highest_vibration_at_Γ_without_the_longitudinal_shift_in_cm⁻¹": 1096}, "structure": {"cell": {"a": 4.723, "c": 14.872}, "sites": [["Fe", "6b", 0, 0, 0], ["B", "6a", 0, 0, 0.25], ["O", "18e", 0.2944, 0, 0.25]], "relaxed_in": "vdW-DF2", "starting_structure": "a measured one from the Crystallography Open Database"}, "notes_on_the_results": {"notes": ["Optical vibrations at Γ in cm⁻¹, each with the element that has the largest share of its kinetic energy: 180 (50% Fe), 189 (×2, 86% Fe), 236 (×2, 86% O), 236 (×2, 51% Fe), 279 (×2, 84% O), 281 (100% Fe), 328 (×2, 100% O), 339 (81% O), 342 (96% O), 408 (86% O), 586 (×2, 91% O), 599 (×2, 90% O), 667 (80% B), 700 (67% B), 874 (100% O), 879 (100% O), 1080 (×2, 75% B), 1096 (×2, 76% B). In a polar crystal these are the transverse frequencies.", "Each element's frequency in cm⁻¹, if one of its atoms moved in every primitive cell, all in step, with the other atoms held, as a root mean square over sites and directions: Fe 205, B 863 and O 530. The root mean square of all the frequencies at Γ, with the three acoustic ones as zero, is 571 cm⁻¹."]}, "run_times": {"this_calculation": ["VASP, vdW-DF2 forces in one displaced cell for Γ phonons, 5 runs (10 atoms, 448 k-points, spin-polarised): 5.0 to 8.2 min each on 16 vCPUs, summing to 34 min."]}}